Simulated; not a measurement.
{"formula": "AgBi5Te8", "space_group": "F-43m", "property": "lattice thermal conductivity", "of": {"temperature_K": 300}, "method": {"name": "the phonons' Boltzmann equation with three-phonon, four-phonon and isotope scattering, and wave-like tunnelling between branches, on forces from r²SCAN+rVV10", "program": "The DFT code, phono3py 4.13 and FourPhonon 1.3, with our own scripts for the force constants", "known_error": "In our test of r²SCAN near 300 K on 7 crystals with such strongly damped phonons, it was typically a factor of 1.4 from the measured value, and mostly too low."}, "notes": ["The crystal is taken as perfectly ordered, and any mixing of its elements on one kind of site, as in a solid solution, would usually lower the conductivity, and greatly if their masses differ widely.", "The conductivity is a mean over directions, for the perfect lattice as it is at 0 K, whether or not that survives to this temperature.", "The force constants were fitted to the forces in 56 randomly displaced supercells, with Born charges found by perturbation theory with r²SCAN.", "The strongest bonds set the cubic forces' share, which says little of a loosely held atom.", "The carriers' medians are weighted by the heat that each mode carries, and that of the free path needn't be the product of the other two. These medians follow whichever modes still carry the heat, so more scattering can raise them.", "Branches are counted from the lowest at each wavevector.", "The phonons' mesh has 729 wavevectors, and a listed mode's share of the heat is that of all its equivalent wavevectors together. The modes nearest Γ also stand for the longer waves that the mesh misses, so their shares, and those of the lowest frequencies, depend on the mesh.", "Tunnelling between branches is in the conductivity, and is left out of the shares of the heat and of the medians.", "An element's sites are numbered in the order in which the structure lists them.", "Wavevectors q are in the reciprocal axes of the conventional cell.", "The vibrations are calculated without spin–orbit coupling, which can shift them with such heavy atoms.", "The remaining notes are on the crystal's structure and ground state.", "The ground state's two gaps alone don't show whether spin–orbit coupling has inverted the bands.", "r²SCAN+rVV10 puts Cu's and Ag's filled d levels too high, so such a compound's gap is typically 0.6 to 1.1 eV too narrow, and can close.", "With spin–orbit coupling a gap in r²SCAN+rVV10 is usually too narrow, unless the bands are inverted, so it needn't be nearer the real one than the gap without."], "caution": "Some of these results are doubtful; see the notes after them.", "structure": {"cell": {"a": 12.811}, "sites": [["Ag", "4a", 0, 0, 0], ["Bi", "4c", 0.25, 0.25, 0.25], ["Bi", "16e", 0.6308, 0.6308, 0.6308], ["Te", "16e", 0.3843, 0.3843, 0.3843], ["Te", "16e", 0.8728, 0.8728, 0.8728]], "relaxed_in": "r²SCAN+rVV10", "starting_structure": "a calculated one from the Alexandria database"}, "values": {"conductivity_W_per_m_K": 0.43, "isotopically_pure_conductivity_W_per_m_K": 0.43, "conductivity_in_100_nm_grains_W_per_m_K": 0.35, "frequency_below_which_heat_is_carried_in_100_nm_grains_cm-1": {"50%": 16, "90%": 74}, "percent_of_heat_by_the_lowest_three_branches_in_100_nm_grains": 59, "lattice_thermal_diffusivity_mm2_per_s": 0.39, "isochoric_heat_capacity_MJ_per_m3_K": 1.09, "heat_carriers": {"median_free_path_nm": 14, "median_speed_km_per_s": 0.88, "median_lifetime_ps": 16, "percent_of_heat_capacity_that_carries_half_the_heat": 0.87}, "frequency_below_which_heat_is_carried_cm-1": {"50%": 15, "90%": 63}, "percent_of_heat_by_frequency_cm-1": {"0 to 10": 19, "10 to 20": 48, "20 to 30": 9, "30 to 40": 8, "40 to 50": 4, "50 to 60": 1, "60 to 70": 2, "70 to 80": 3, "80 to 90": 2, "over 90": 4}, "percent_of_heat_by_branch": {"1": 15, "2": 26, "3": 27, "4": 1, "5": 1, "6": 7, "7 to 42": 23}, "modes_that_carry_the_most_heat": [{"branch": 3, "at": "q = (1/9, 1/9, 1/9)", "equivalent_wavevectors": 8, "frequency_cm-1": 14, "speed_km_per_s": 2.7, "lifetime_ps": 43, "percent_of_heat": 16.5}, {"branch": 3, "at": "q = (2/9, 0, 0)", "equivalent_wavevectors": 6, "frequency_cm-1": 15, "speed_km_per_s": 2.5, "lifetime_ps": 37, "percent_of_heat": 8.9}, {"branch": 6, "at": "q = (1/3, 1/9, 1/9)", "equivalent_wavevectors": 24, "frequency_cm-1": 25, "speed_km_per_s": 2.1, "lifetime_ps": 6.8, "percent_of_heat": 3.4}, {"branch": 1, "at": "q = (1/9, 1/9, 1/9)", "equivalent_wavevectors": 8, "frequency_cm-1": 4, "speed_km_per_s": 0.78, "lifetime_ps": 99, "percent_of_heat": 3.2}, {"branch": 2, "at": "q = (1/9, 1/9, 1/9)", "equivalent_wavevectors": 8, "frequency_cm-1": 4, "speed_km_per_s": 0.78, "lifetime_ps": 99, "percent_of_heat": 3.2}, {"branch": 2, "at": "q = (1/3, 1/9, 1/9)", "equivalent_wavevectors": 24, "frequency_cm-1": 8, "speed_km_per_s": 0.9, "lifetime_ps": 23, "percent_of_heat": 2.1}, {"branch": 2, "at": "q = (1/3, 1/3, 1/9)", "equivalent_wavevectors": 24, "frequency_cm-1": 11, "speed_km_per_s": 0.97, "lifetime_ps": 19, "percent_of_heat": 1.9}, {"branch": 1, "at": "q = (2/9, 0, 0)", "equivalent_wavevectors": 6, "frequency_cm-1": 5, "speed_km_per_s": 0.89, "lifetime_ps": 62, "percent_of_heat": 1.8}], "heat_capacity_weighted_anharmonic_linewidth_percent_of_frequency": 5.2, "cubic_forces_at_classical_thermal_displacements_percent_of_harmonic": 25, "four_phonon_percent_of_heat_carrying_phonons_scattering": 15, "tunnelling_percent_of_conductivity": 31}, "ground_state": {"method": "r²SCAN+rVV10", "program": "dft", "energy_above_hull_meV_per_atom": 90, "magnetic_order": "none"}, "notes_on_the_results": {"notes": ["The conductivity would be 13% higher without four-phonon scattering, and 1% lower in the relaxation-time approximation.", "Our own correction for the longest sound waves, which phono3py's mesh samples poorly, gives 11% of the conductivity.", "The grains' walls are taken to scatter every phonon. The conductivity in grains includes 0.13 W/(m K) of tunnelling, which was calculated again with the walls' scattering added to the modes' widths.", "Tunnelling isn't calculated again for the mean values without four-phonon scattering and with one isotope of each element, but is held at 0.13 W/(m K).", "By the fitted force constants, the lowest optical mode at Γ is 22 cm⁻¹, with 65% of its kinetic energy on Bi (65% on Bi2) and 35% on Te (21% on Te2 and 14% on Te1); and the lowest mode of the waves that double the cell, at L, is 13 cm⁻¹, moving the atoms mostly across the wavevector, with 50% of its kinetic energy on Bi (46% on Bi2) and 46% on Te (23% on Te1 and 23% on Te2). Under 40 cm⁻¹ the fit can be off by tens of cm⁻¹, and can hide a weak instability. A mode can be low because its atoms are heavy, so these shares needn't show which atom is held most loosely.", "At 300 K its phonons are strongly damped. Heat then also shifts their frequencies, which is left out, and can change the value by a third or more.", "A separate calculation of its harmonic spectrum, by frozen waves, found no imaginary mode at its own wavevectors."]}, "run_times": {"this_property": ["Drawing of randomly displaced supercells: 1 s on 4 vCPUs (AMD EPYC).", "r²SCAN+rVV10 single point, 60 runs: from 11 s (42 atoms, 4 k-points) to 1.8 min (70 atoms, 12 k-points) on 16 vCPUs (AMD EPYC), summing to 47 min.", "r²SCAN DFPT permittivity and Born charges with their ground state (14 atoms, 4×4×4 k-mesh, further k-points of its own for the field's response): 46 s on 16 vCPUs (AMD EPYC).", "phono3py and FourPhonon, phonon Boltzmann transport with three-phonon scattering and randomly sampled four-phonon processes, after a fit of force constants to given forces (14 atoms, 729 three-phonon q-points): 1.7 min on 16 vCPUs (AMD EPYC).", "Together these used 13 vCPU-hours."]}}